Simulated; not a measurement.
{"formula": "ZrP", "space_group": "P6_3/mmc", "property": "core-level binding energy in X-ray photoemission", "of": {"line": "Zr 3d5/2"}, "method": {"name": "HSE06 without the valence electrons' spin–orbit coupling, with a core electron lifted to the Fermi level on one atom in a supercell of 72 atoms, and the valence electrons relaxed (ΔSCF)", "program": "dft", "known_error": "In our tests without moments, this calculation in HSE06 put 15 measured lines of elements past Ti too low by 0.4 to 2.8 eV, so only differences between one element's crystals should be set against measurements."}, "notes": ["The energies are the calculation's own, with no measured line to set their scale. In the supercell, the DFT code's search for a lower state of the electrons was off. Satellites, vibrations and surfaces are left out."], "caution": "The crystal's structure or ground state is in some doubt; see the notes after the results.", "values": {"binding_energy_from_the_fermi_level_eV": 178.75, "counted_from": "the Fermi level"}, "structure": {"cell": {"a": 3.71, "c": 12.558}, "sites": [["Zr", "4f", "1/3", "2/3", 0.616], ["P", "2a", 0, 0, 0], ["P", "2c", "1/3", "2/3", 0.25]], "relaxed_in": "r²SCAN", "starting_structure": "a calculated one from the Materials Project"}, "ground_state": {"method": "r²SCAN", "program": "dft", "energy_above_hull_meV_per_atom": 0, "magnetic_order": "none"}, "notes_on_the_results": {"notes": ["The same calculation in plain r²SCAN gives 180.01 eV. Part of that difference is the core's own, and alike in all of the element's crystals.", "The remaining notes are on the crystal's structure and ground state.", "Learned potentials relaxed some other structures of this formula and put them higher, and DFT didn't calculate them, so one may still be lower."]}, "run_times": {"this_property": ["HSE06 single point (8 atoms, 243 k-points): 21 s on 16 vCPUs (AMD EPYC).", "HSE06 ΔSCF core-level binding energy from a ground state and a spin-polarised core-hole run (72 atoms, 3×3×3 k-mesh): 60 min on 32 vCPUs (Intel Xeon).", "r²SCAN single point (8 atoms, 243 k-points): 7 s on 4 vCPUs (AMD EPYC).", "r²SCAN ΔSCF core-level binding energy from a ground state and a spin-polarised core-hole run (72 atoms, 3×3×3 k-mesh): 3.8 min on 16 vCPUs (AMD EPYC).", "Together these used 33 vCPU-hours."]}}